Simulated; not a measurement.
{"material": "amorphous SiO₂/largely crystalline HfO₂ with an oxide layer of 75% Mo and 25% Ta", "family": "dipole layers between amorphous silica and largely crystalline hafnia", "design": {"dopant": "Ta", "codopant": "Mo", "share": 75}, "added_cations_1e14_per_cm2": {"Mo": 5.44, "Ta": 1.81}, "method": "Learned potentials made this structure. NEP89 quenched the two films, and PET-MAD relaxed them, and then, with every mass set to 25 u, melted the middle of the stack at 5000 K, held it at 3200 K for 4.5 ps, cooled it to 1400 K in 9 ps and then to 100 K, and relaxed it. r²SCAN at 500 eV (PAW, Γ point, dipole correction) then relaxed it for up to 12 steps, towards 0.12 eV/Å. Atoms tagged 0 stayed where the potentials put them, and those tagged 2 moved as one body. The undoped stacks' and crystalline oxides' values were calculated beforehand in the DFT code, with the same PAW files. A threshold shift is the vacuum step of a blank, which is the same stack with a layer of HfO₂, less this stack's.", "check_against_measurements": "This method missed its check: for six elements, differences between mean shifts were 0.32 V off, where 0.25 was allowed and predicting no change gives 0.44. That supports a large change's direction, and not its size. The other quantities are unchecked. No measured shift was compared for Mo.", "limits": "There is no silicon channel, gate metal or fixed charge, and the layer was put at the interface by hand. The potentials have no explicit long-range electrostatics. PET-MAD's energies favour large dipoles more than r²SCAN's do, so it probably exaggerates differences between layers. The slab's free faces can set its gap. The melt's height is fixed by an assumed volume for each oxide, which the added thickness mostly repeats.", "note": "This is one small glass. Its step scatters from glass to glass by 0.6 to 1.2 V, depending on the layer, so only the mean of many is a prediction. A state's shares are as the DFT code divides it among the atoms, and another division would give other shares.", "zero_of_the_shifts": "The blank only adds HfO₂ to HfO₂, which should shift nothing, yet its vacuum step lies 0.26 ± 0.05 V from that of the stack with no layer, for an unknown cause. So the zero of these shifts is unsure by about that much, and those from the blank were mostly more negative than the measured ones.", "threshold_shift_of_all_cells_V": {"mean": -0.42, "standard_error": 0.08, "cells": 127, "mean_from_the_stack_with_no_layer": -0.156}, "r2SCAN": {"vacuum_step_hafnia_less_silica_eV": -2.156, "slab_gap_eV": 2.431, "highest_filled_state_shares": {"Si": 0.01, "O": 0.95, "Hf": 0.01, "Mo": 0.02, "Ta": 0.01}, "lowest_empty_state_shares": {"Si": 0.0, "O": 0.41, "Hf": 0.01, "Mo": 0.56, "Ta": 0.01}, "threshold_shift_V": 0.556, "largest_force_left_eV_per_angstrom": 0.095, "dopants": {"Mo": {"effective_coordination_number": 3.92, "oxygen_bond_angstrom": 1.784, "share_of_its_oxygens_on_Si": 0.08, "share_of_its_oxygens_on_Hf": 0.42}, "Ta": {"effective_coordination_number": 5.68, "oxygen_bond_angstrom": 1.969, "share_of_its_oxygens_on_Si": 0.0, "share_of_its_oxygens_on_Hf": 0.55}}, "Si_O_Si_bridges": 46, "oxygens_on_one_Si": 4, "O_O_bonds": 0}, "structure_from_the_learned_potentials": {"cell_angstrom": [10.5, 10.5, 30.0], "elements": "Si Si Si Si O Si O O O O O O O O Si O Si O O O O Si Si O Si O Si Si O Si O Si O O Si O O Si Si O Si O O O Si O Si O O O O O O O O Si O O O Si O O O O O O Si O O O Si O O O O Hf Hf Hf O O Hf O Hf O Hf O O Hf O O Hf Hf O O Hf Hf O O Hf Hf O O O O Hf O O Hf O Hf O O Hf O O O O O O O Hf O O O O Hf Hf O O O O O Hf Hf O O O O O O O O Hf Hf O O Mo O Mo O Mo Mo Ta O O O O O O O O O O O Mo O O O O O O Mo O Ta O", "tags": "1011010101001010100110011001000000101001000111001101111100101101010111101222222221111221111221211111112211122121212122121112112122111222121222221111111111111111111111111111111", "positions_angstrom": [[5.719, 1.172, 10.535], [0.029, 0.477, 6.003], [8.294, 4.242, 11.257], [1.321, 0.866, 9.555], [0.359, 4.674, 5.363], [10.338, 2.222, 11.474], [9.82, 3.483, 7.386], [9.807, 0.721, 11.935], [0.684, 6.24, 7.573], [7.877, 9.832, 17.311], [0.181, 1.954, 5.351], [3.672, 9.9, 7.655], [0.026, 7.175, 10.0], [10.15, 7.222, 5.374], [4.52, 3.873, 9.34], [7.643, 7.976, 5.452], [10.383, 5.962, 8.92], [6.54, 6.491, 7.25], [8.519, 3.264, 5.083], [5.588, 0.138, 9.27], [10.202, 7.739, 12.642], [5.299, 6.483, 8.262], [2.772, 0.63, 7.053], [7.203, 1.079, 11.173], [8.464, 0.052, 11.251], [7.267, 3.893, 7.305], [9.726, 9.904, 8.524], [10.484, 6.587, 11.536], [4.418, 3.445, 7.754], [9.18, 8.419, 5.879], [9.658, 9.838, 5.203], [4.358, 3.107, 6.184], [4.987, 6.878, 5.172], [2.139, 1.494, 8.281], [1.653, 4.406, 10.836], [1.559, 10.446, 6.211], [9.016, 9.39, 14.541], [0.732, 6.16, 5.943], [6.57, 6.749, 5.662], [5.29, 8.01, 8.8], [3.713, 6.039, 5.834], [9.44, 8.628, 7.498], [3.912, 6.239, 7.438], [4.831, 6.884, 13.061], [4.548, 9.424, 8.947], [3.589, 9.191, 10.234], [8.556, 4.02, 8.26], [9.779, 0.637, 7.447], [6.898, 4.62, 11.92], [10.06, 7.325, 15.637], [2.232, 6.563, 5.442], [0.115, 1.896, 9.886], [5.343, 5.298, 9.367], [8.094, 9.267, 12.141], [8.208, 3.529, 9.76], [8.784, 8.318, 13.262], [7.074, 5.351, 5.012], [8.817, 5.601, 8.583], [9.117, 3.095, 12.044], [9.993, 3.36, 5.774], [0.624, 4.653, 9.591], [5.325, 2.673, 10.079], [3.708, 4.437, 5.486], [0.725, 9.905, 9.157], [3.584, 1.677, 6.095], [1.405, 5.765, 11.756], [7.146, 3.866, 5.68], [3.127, 4.133, 10.185], [2.146, 0.666, 10.953], [8.669, 10.057, 9.709], [3.357, 10.212, 11.465], [5.812, 2.971, 5.45], [0.787, 0.222, 21.352], [0.762, 6.662, 24.935], [7.765, 6.662, 24.928], [4.265, 0.043, 23.458], [6.014, 2.707, 24.558], [7.764, 0.045, 23.459], [6.014, 4.178, 23.166], [9.517, 6.706, 22.973], [9.514, 2.707, 24.565], [1.732, 1.04, 15.951], [0.858, 9.319, 19.298], [7.683, 0.146, 21.277], [6.609, 5.529, 13.687], [6.016, 6.706, 22.972], [9.515, 4.178, 23.174], [4.373, 9.569, 18.918], [3.113, 9.297, 12.807], [4.279, 6.094, 21.297], [7.589, 9.576, 19.481], [7.765, 5.293, 23.455], [7.76, 3.855, 24.985], [0.9, 5.481, 21.313], [0.765, 5.295, 23.461], [7.474, 4.116, 19.434], [2.912, 8.793, 20.157], [5.882, 6.403, 15.453], [1.161, 4.243, 19.5], [2.346, 1.578, 20.843], [2.806, 3.339, 20.187], [6.449, 2.192, 15.891], [2.511, 1.458, 22.976], [2.513, 9.431, 23.174], [9.498, 1.36, 20.867], [9.522, 10.333, 19.466], [5.718, 8.68, 20.252], [0.762, 0.045, 23.461], [6.016, 1.455, 22.975], [6.15, 6.861, 20.896], [2.511, 6.709, 22.977], [0.4, 2.702, 20.584], [4.264, 5.294, 23.457], [5.258, 8.177, 17.74], [4.266, 6.66, 24.931], [6.065, 0.386, 19.171], [9.514, 9.429, 23.169], [4.265, 3.852, 24.984], [4.194, 0.691, 21.152], [6.015, 9.427, 23.168], [6.062, 1.614, 20.79], [7.772, 5.48, 21.316], [7.964, 2.656, 20.867], [0.764, 1.412, 24.936], [9.611, 5.12, 19.332], [9.599, 6.576, 20.731], [2.514, 2.707, 24.561], [8.092, 7.862, 20.373], [7.763, 9.104, 24.986], [0.761, 9.105, 24.986], [1.278, 5.838, 16.796], [9.048, 1.557, 15.848], [2.473, 6.963, 20.898], [2.513, 7.957, 24.562], [4.265, 9.102, 24.985], [0.765, 3.855, 24.988], [4.101, 5.784, 17.295], [7.765, 1.412, 24.935], [2.408, 8.491, 17.812], [4.264, 1.41, 24.93], [2.514, 4.18, 23.172], [9.514, 1.458, 22.979], [6.015, 7.956, 24.558], [9.513, 7.956, 24.559], [2.221, 6.083, 19.104], [4.669, 0.638, 11.66], [9.69, 6.517, 17.062], [9.462, 4.757, 16.625], [2.658, 6.804, 17.181], [7.813, 7.112, 13.61], [4.07, 8.158, 13.974], [2.478, 1.685, 17.295], [8.055, 3.35, 16.38], [8.368, 2.772, 18.196], [7.944, 6.998, 17.306], [6.81, 4.526, 17.305], [0.052, 9.922, 17.027], [9.224, 5.571, 11.454], [3.628, 3.016, 16.517], [3.927, 0.562, 17.582], [10.31, 7.599, 18.469], [1.925, 0.639, 19.02], [5.29, 9.115, 14.596], [3.069, 7.464, 15.38], [9.12, 10.296, 16.15], [5.742, 3.249, 19.856], [1.176, 3.141, 11.775], [0.586, 8.017, 20.839], [7.744, 4.284, 14.726], [4.25, 1.376, 14.296], [6.268, 5.899, 19.203], [4.856, 2.663, 15.187], [1.337, 3.012, 17.88], [6.043, 6.466, 17.264], [5.028, 4.061, 14.134]]}, "structure_after_r2SCAN": {"cell_angstrom": [10.5, 10.5, 30.0], "elements": "Si Si Si Si O Si O O O O O O O O Si O Si O O O O Si Si O Si O Si Si O Si O Si O O Si O O Si Si O Si O O O Si O Si O O O O O O O O Si O O O Si O O O O O O Si O O O Si O O O O Hf Hf Hf O O Hf O Hf O Hf O O Hf O O Hf Hf O O Hf Hf O O Hf Hf O O O O Hf O O Hf O Hf O O Hf O O O O O O O Hf O O O O Hf Hf O O O O O Hf Hf O O O O O O O O Hf Hf O O Mo O Mo O Mo Mo Ta O O O O O O O O O O O Mo O O O O O O Mo O Ta O", "tags": "1011010101001010100110011001000000101001000111001101111100101101010111101222222221111221111221211111112211122121212122121112112122111222121222221111111111111111111111111111111", "positions_angstrom": [[5.702, 1.159, 10.524], [0.029, 0.477, 6.003], [8.269, 4.209, 11.237], [1.304, 0.876, 9.544], [0.359, 4.674, 5.363], [10.313, 2.207, 11.464], [9.82, 3.483, 7.386], [9.774, 0.702, 11.916], [0.684, 6.24, 7.573], [7.636, 9.72, 17.159], [0.181, 1.954, 5.351], [3.672, 9.9, 7.655], [0.008, 7.16, 10.014], [10.15, 7.222, 5.374], [4.509, 3.87, 9.336], [7.643, 7.976, 5.452], [10.382, 5.959, 8.916], [6.54, 6.491, 7.25], [8.519, 3.264, 5.083], [5.584, 0.126, 9.266], [10.119, 7.675, 12.659], [5.299, 6.483, 8.262], [2.772, 0.63, 7.053], [7.183, 1.078, 11.172], [8.433, 0.039, 11.225], [7.267, 3.893, 7.305], [9.726, 9.904, 8.524], [10.446, 6.547, 11.537], [4.418, 3.445, 7.754], [9.18, 8.419, 5.879], [9.658, 9.838, 5.203], [4.358, 3.107, 6.184], [4.987, 6.878, 5.172], [2.139, 1.494, 8.281], [1.639, 4.391, 10.837], [1.559, 10.446, 6.211], [8.881, 9.362, 14.448], [0.732, 6.16, 5.943], [6.57, 6.749, 5.662], [5.291, 8.004, 8.81], [3.713, 6.039, 5.834], [9.44, 8.628, 7.498], [3.912, 6.239, 7.438], [4.696, 6.882, 12.907], [4.544, 9.416, 8.938], [3.564, 9.19, 10.21], [8.556, 4.02, 8.26], [9.779, 0.637, 7.447], [6.844, 4.586, 11.839], [9.692, 7.36, 15.724], [2.232, 6.563, 5.442], [0.092, 1.898, 9.876], [5.338, 5.29, 9.362], [8.039, 9.218, 12.054], [8.211, 3.501, 9.746], [8.677, 8.261, 13.193], [7.074, 5.351, 5.012], [8.817, 5.601, 8.583], [9.092, 3.076, 12.046], [9.993, 3.36, 5.774], [0.614, 4.65, 9.596], [5.292, 2.658, 10.086], [3.708, 4.437, 5.486], [0.717, 9.907, 9.168], [3.584, 1.677, 6.095], [1.372, 5.741, 11.774], [7.146, 3.866, 5.68], [3.113, 4.129, 10.183], [2.138, 0.692, 10.937], [8.649, 10.066, 9.684], [3.326, 10.212, 11.433], [5.812, 2.971, 5.45], [0.495, 0.198, 21.157], [0.471, 6.644, 24.755], [7.474, 6.643, 24.748], [3.974, 0.025, 23.277], [5.723, 2.689, 24.378], [7.474, 0.026, 23.279], [5.724, 4.16, 22.985], [9.226, 6.688, 22.792], [9.223, 2.689, 24.384], [1.435, 0.996, 15.724], [0.564, 9.315, 19.209], [7.386, 0.116, 21.099], [6.434, 5.513, 13.551], [5.725, 6.687, 22.792], [9.224, 4.16, 22.994], [4.048, 9.516, 18.731], [2.999, 9.278, 12.75], [3.993, 6.05, 21.151], [7.3, 9.518, 19.322], [7.474, 5.274, 23.275], [7.47, 3.837, 24.805], [0.599, 5.444, 21.124], [0.474, 5.276, 23.28], [7.123, 4.064, 19.292], [2.631, 8.745, 20.002], [5.628, 6.367, 15.306], [0.901, 4.203, 19.293], [2.061, 1.556, 20.66], [2.523, 3.33, 20.049], [6.162, 2.108, 15.687], [2.22, 1.44, 22.795], [2.222, 9.413, 22.994], [9.195, 1.361, 20.688], [9.221, 10.322, 19.323], [5.416, 8.621, 20.026], [0.472, 0.027, 23.28], [5.725, 1.437, 22.795], [5.869, 6.824, 20.728], [2.22, 6.691, 22.797], [0.112, 2.675, 20.381], [3.974, 5.275, 23.276], [4.836, 8.064, 17.556], [3.975, 6.642, 24.75], [5.771, 0.318, 18.982], [9.223, 9.411, 22.989], [3.974, 3.834, 24.803], [3.901, 0.651, 20.99], [5.724, 9.409, 22.988], [5.761, 1.538, 20.609], [7.491, 5.432, 21.11], [7.64, 2.628, 20.719], [0.473, 1.394, 24.755], [9.361, 5.138, 19.091], [9.346, 6.589, 20.524], [2.223, 2.688, 24.38], [7.774, 7.849, 20.308], [7.472, 9.085, 24.805], [0.47, 9.086, 24.806], [0.912, 5.814, 16.699], [8.787, 1.488, 15.768], [2.196, 6.917, 20.728], [2.222, 7.939, 24.382], [3.974, 9.084, 24.804], [0.474, 3.837, 24.808], [3.747, 5.664, 17.089], [7.474, 1.394, 24.754], [2.061, 8.404, 17.664], [3.973, 1.392, 24.749], [2.224, 4.161, 22.991], [9.223, 1.44, 22.798], [5.724, 7.937, 24.378], [9.222, 7.938, 24.378], [1.958, 6.032, 18.95], [4.664, 0.591, 11.647], [9.292, 6.448, 17.083], [9.082, 4.743, 16.493], [2.328, 6.747, 16.988], [7.671, 7.079, 13.536], [3.906, 8.093, 13.881], [2.225, 1.618, 17.056], [7.731, 3.266, 16.243], [8.084, 2.742, 18.074], [7.552, 6.904, 17.32], [6.446, 4.43, 17.141], [-0.163, 9.91, 16.987], [9.187, 5.538, 11.444], [3.347, 2.969, 16.295], [3.64, 0.467, 17.314], [9.91, 7.583, 18.501], [1.73, 0.575, 18.856], [5.099, 9.04, 14.565], [2.791, 7.395, 15.219], [8.917, 10.232, 16.064], [5.419, 3.152, 19.644], [1.152, 3.124, 11.774], [0.335, 8.001, 20.755], [7.491, 4.216, 14.599], [3.923, 1.392, 14.057], [5.883, 5.81, 19.067], [4.589, 2.638, 14.964], [1.088, 2.912, 17.717], [5.643, 6.356, 17.125], [4.8, 4.048, 13.938]]}, "run_times": ["melt and quench of 2 cells with the learned potential PET-MAD, 64 runs (175 atoms): 2,414 to 6,155 s each on 4 vCPUs (AMD EPYC, Intel Xeon).", "r²SCAN relaxation, 128 runs (175 atoms): 132 to 1,248 s each on 16 vCPUs (AMD EPYC, Intel Xeon).", "HSE06 single point, 4 runs (175 atoms): 655 to 1,782 s each on 16 vCPUs (AMD EPYC, Intel Xeon)."]}